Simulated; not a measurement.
{"fragment": "CH3NCH2", "formula": "C2H5N", "face": "IrAl(110)", "about": "Part of a network of reactions for the thermal atomic layer deposition of IrAl on itself. The slab was cut from the crystal at rev-vdW-DF2's lattice (a = 3.006 Å), and is 6.5 Å thick, with its lowest 50% of atoms held and Al and Ir outermost. In rev-vdW-DF2 it had the lowest surface energy, by only 1 to 3%, of 8 endings of 5 low-index faces that aren't polar, each in its smallest cell, at chemical potentials midway between those of the film's equilibria with its two neighbouring solids. In rev-vdW-DF2's tests of this slab with Cl, CO and an adatom, a finer k-mesh than the energies' moved an energy of adsorption by up to 0.04 eV (2.2%), a wider cell (where the site was the same) by 0.02 eV (1.0%), and more held layers by 0.08 eV (4.1%), where the percentages are of those energies' mean size.", "method": "Plane-wave PAW DFT. rev-vdW-DF2 made the structures and vibrations, from starts that learned potentials proposed, and r²SCAN+rVV10, optB88-vdW and RPBE are single points on those structures. optB88-vdW is close kin to rev-vdW-DF2, so their agreement shows little, and RPBE has no dispersion, so it binds large fragments too weakly. A star marks what is adsorbed. Each fragment is alone in its cell on a clean face, where a film that grows is crowded and rough. Energies are electronic, with no zero-point energy unless they say so. The slab is Al32Ir32, with its lowest 32 atoms held, in a cell of 1.02 nm² by 22.5 Å, with a dipole correction. Its k-mesh is 2×2 shifted for structures and 3×3 for energies, which are extrapolated from a Gaussian smearing of 0.2 eV. Each energy had a search for lower electronic states. rev-vdW-DF2's also tested for a magnet, and the other methods have spin only where it found one. Free molecules and solids were relaxed in rev-vdW-DF2 too, in cells and meshes of their own, and each method has one cutoff for them and the slab. Atoms count as bonded within 1.22 times the sum of their covalent radii plus 0.1 Å, and hollows of different stacking aren't told apart. Wavenumbers are with the slab held still, so by the reduced mass the stretch of a bond to one of its atoms is too low, by up to about half where that atom is much the lighter.", "search": "The learned potential PET-MAD relaxed 112 starts, which were made by docking it at random sites. It then tried 64 changes to the lowest. Another learned potential relaxed 144 more starts. DFT relaxed 2 of the proposed structures.", "known_errors": ["Against 9 binding energies of H, O and small molecules on Ru, Rh and Ir, derived from measurements, the mean absolute error was 0.33 eV (29% of the mean size) in rev-vdW-DF2, 0.49 (43%) in r²SCAN+rVV10, 0.33 (29%) in optB88-vdW and 0.29 (25%) in RPBE. In rev-vdW-DF2, all of them were too strong. RPBE's error is mostly that of NH₃ and two alkanes, which it binds too weakly or not at all. In rev-vdW-DF2, 7 differences between them of over 0.2 eV (0.61 on average) were 25% off, and 100% had the right sign. So rev-vdW-DF2 missed our pass mark (0.2 eV and 25%, with differences under 50% off and 85% right in sign). Trends between faces are barely tested. No measured case had a halogen, a precursor or a large ligand, or was on Mo or a compound.", "A random 75 early fragments were searched again, about three times as hard and from another seed. In rev-vdW-DF2 that found a state over 0.1 eV lower (3% of a mean formation energy) in 6 of them, by at most 0.8 eV. The larger ones among them had had about 50 to 65 starts on PET-MAD, where later ones have 112."], "first_starts_that_became_something_else_on_PET-MAD": {"CH3NCH* + H*": 9}, "adsorption_energy_eV": {"reaction": "CH3NCH2(g) → CH3NCH2*", "rev-vdW-DF2": -1.66, "r²SCAN+rVV10": -1.86, "optB88-vdW": -1.61, "RPBE": -0.65, "range": "1.21 eV, 84% of their mean size (0.25 eV without RPBE)", "signs": "agree"}, "formation_energy_eV": {"reaction": "2 CH4(g) + NH3(g) → CH3NCH2* + 3 H2(g)", "rev-vdW-DF2": 1.44, "r²SCAN+rVV10": 1.63, "optB88-vdW": 1.44, "RPBE": 2.67, "range": "1.23 eV, 69% of their mean size (0.19 eV without RPBE)", "signs": "agree"}, "desorption": {"about": "Whole, by detailed balance with an ideal gas, assuming that every collision sticks with no barrier, on 15 sites a nm². It may react sooner. The adsorbate's atoms vibrate harmonically on a rigid slab, with imaginary modes and those under 50 cm⁻¹ raised to that, which understates the entropy of what is loosely bound.", "°C": [200, 300, 400], "rev-vdW-DF2_zero_point_change_on_adsorbing_eV": 0.07, "free_energy_of_adsorption_at_10_Pa_eV": {"rev-vdW-DF2": [-0.25, 0.03, 0.31], "r²SCAN+rVV10": [-0.45, -0.17, 0.11], "optB88-vdW": [-0.2, 0.08, 0.36], "RPBE": [0.76, 1.04, 1.32]}, "log10_rate_constant_per_s": {"rev-vdW-DF2": [1.4, 4.3, 6.3], "r²SCAN+rVV10": [-0.7, 2.5, 4.8], "optB88-vdW": [1.9, 4.8, 6.7], "RPBE": [12.2, 13.2, 13.9], "range": [12.9, 10.7, 9.1], "range_without_RPBE": [2.6, 2.3, 1.9]}}, "in_rev-vdW-DF2": {"bonded": "C to 1 Ir; N to 1 Al and 1 Ir", "bonds_to_the_slab_Å": {"C1–Ir(s)": [2.14], "N4–Al(s)": [1.94], "N4–Ir(s)": [2.19]}, "own_bonds_Å": {"C1–H2": 1.11, "C1–H3": 1.1, "C1–N4": 1.47, "N4–C5": 1.47, "C5–H6": 1.1, "C5–H7": 1.1, "C5–H8": 1.1}, "bader_charge_e": -0.76, "bader_charges_e": {"C1": 0.14, "H2": -0.01, "H3": 0.0, "N4": -1.24, "C5": 0.32, "H6": 0.01, "H7": -0.01, "H8": 0.01}, "work_function_eV": {"clean": 5.22, "with_it": 4.7}, "d_band_centre_of_the_bonded_atoms_when_clean_eV": -1.69, "largest_move_of_a_slab_atom_Å": 0.17, "wavenumbers_cm-1": "140 169 200 237 307 381 434 589 743 886 1054 1081 1097 1147 1176 1390 1411 1427 1438 2883 2900 2928 2968 2980", "poses_and_their_eV_above_it_on_the_structures_mesh": [["C to 1 Ir; N to 1 Al and 1 Ir", 0.0], ["C to 1 Al and 1 Ir; N to 1 Al and 1 Ir", 0.25]], "structure_Å": "C1 0.00 0.00 1.78; H2 -0.94 -0.12 2.35; H3 0.82 -0.42 2.39; N4 0.23 1.43 1.49; C5 0.49 2.23 2.69; H6 -0.32 2.08 3.42; H7 0.52 3.30 2.43; H8 1.45 1.95 3.15; Ir(s) 0.03 -0.88 -0.17; Al(s) -1.04 1.73 0.06; Ir(s) 1.68 1.48 -0.16"}, "run_times": ["a search for a fragment's poses with the learned potential PET-MAD (72 atoms): 523 s on 16 vCPUs (Intel Xeon).", "relaxations with a learned potential, and not DFT (72 atoms): 23 s on one shared H100.", "rev-vdW-DF2 relaxation of a slab, 3 runs (64 to 72 atoms): 18 to 72 s each on 16 vCPUs (AMD EPYC).", "rev-vdW-DF2 single point on a slab, with a search for lower electronic states, 3 runs (64 to 72 atoms): 18 to 173 s each on 16 vCPUs (AMD EPYC).", "r²SCAN+rVV10 single point on a slab, with a search for lower electronic states, 2 runs (64 to 72 atoms): 67 to 350 s each on 16 vCPUs (AMD EPYC, Intel Xeon).", "optB88-vdW single point on a slab, with a search for lower electronic states, 2 runs (64 to 72 atoms): 24 to 34 s each on 16 vCPUs (AMD EPYC, Intel Xeon).", "RPBE single point on a slab, with a search for lower electronic states, 2 runs (64 to 72 atoms): 18 to 32 s each on 16 vCPUs (AMD EPYC).", "rev-vdW-DF2 force constants of an adsorbate by finite differences in the DFT code, 2 runs (72 atoms): 169 to 424 s each on 16 vCPUs (AMD EPYC, Intel Xeon)."]}